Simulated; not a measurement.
{"formula": "HfI4", "space_group": "C2/c", "property": "point defect", "of": {"defect": "I vacancy", "site": ["I", "8f", 0.0535, 0.3658, 0.115]}, "method": {"name": "r²SCAN+rVV10 supercell at one k-point, searched from several starting structures in PBEsol, corrected for its size, and set against HSE06's band edges", "program": "VASP 6.6.1, with our DFT code for the band edges and the permittivity, our DFT code for the search for higher spins, and pydefect 0.10.1 for the correction", "known_error": "Seven anion vacancies' levels were 0.6 eV from measured ones on average; formation energies were 0.5 eV off for Schottky and Frenkel pairs, nearly all in halides, and a like calculation of neutral oxygen vacancies was 0.8 eV off."}, "notes": ["The remaining notes are on the crystal's structure and ground state.", "The gap of a halide in r²SCAN+rVV10 is typically 25 to 35% too narrow, by our tests.", "With spin–orbit coupling a gap in r²SCAN+rVV10 is usually too narrow, so it needn't be nearer the real one than the gap without."], "caution": "Some of these results are doubtful; see the notes after them.", "structure": {"cell": {"a": 11.801, "b": 11.813, "c": 12.918, "beta": 116.36}, "sites": [["Hf", "8f", 0.0772, 0.1385, 0.1248], ["I", "8f", 0.0535, 0.3658, 0.115], ["I", "8f", 0.0633, 0.1161, 0.6201], ["I", "8f", 0.1742, 0.1172, 0.37], ["I", "8f", 0.1898, 0.3759, 0.8645]], "relaxed_in": "r²SCAN+rVV10", "starting_structure": "a measured one from the Crystallography Open Database"}, "values": {"host_band_gap_eV": 2.86, "stable_charges": [1, 0, -1], "transition_levels": [{"charges": "+1/0", "above_valence_band_eV": 1.89, "below_conduction_band_eV": 0.97}, {"charges": "0/-1", "above_valence_band_eV": 2.61, "below_conduction_band_eV": 0.26}], "formation_energy_with_fermi_level_at_valence_band_top_eV": {"+1": -0.65, "0": 1.24, "-1": 3.85}, "formation_energy_with_fermi_level_in_mid_gap_eV": 0.78, "growth_for_these_energies": {"favours_the_defect": "most", "chemical_potentials_from_elements_at_0_K_eV": {"I": -1.12}, "in_equilibrium_with": ["solid HfI₃"]}, "opposite_growth": {"chemical_potentials_from_elements_at_0_K_eV": {"I": -1.06}, "in_equilibrium_with": ["I₂ gas at 1000 K and 1 bar"], "adds_to_formation_energy_eV": 0.06}, "unpaired_electrons": {"+1": 0, "0": 1, "-1": null}, "capture_of_a_carrier": {"charge_before": 0, "captures": "hole", "zero_phonon_line_eV": 1.89, "relaxation_energy_eV": 0.59, "mean_phonon_energy_meV": 14, "huang_rhys_factor": 41.6, "classical_barrier_to_nonradiative_capture_eV": 0.72, "emission_peak_if_radiative_eV": 1.3, "emission_width_at_300_K_eV": 0.42}}, "ground_state": {"method": "r²SCAN+rVV10", "program": "our DFT code", "energy_above_hull_meV_per_atom": 0, "magnetic_order": "none"}, "notes_on_the_results": {"notes": ["Charges from +1 to −1 were calculated, in a supercell of 60 atoms whose images lie 11.8 Å apart. There, at one mean-value k-point, away from Γ, VASP relaxed seven defect structures with PBEsol, and then, with r²SCAN+rVV10, the best at each charge that the defect held. A relaxation stops, often at its first step in the second functional, once it is predicted to gain under 4 meV more in the first or 8 meV in the second, and that gain is counted. One that runs out of steps may have up to 50 meV left. The size correction (after Kumagai and Oba) uses a static permittivity of 5.5 to 9.0 by axis. Of three sites it is on the one that is lowest at a charge of +1, by 0.44 and 0.46 eV in PBEsol. Its other charges were started only there, and on another site its levels may differ. Of the four sites that I has, only three were calculated.", "Aligned by the mean electrostatic potential, HSE06's valence-band top lies 0.31 eV below r²SCAN+rVV10's, and its conduction-band bottom 0.24 eV above r²SCAN+rVV10's, whose gap is 2.31 eV with the supercell's settings. These values leave out spin–orbit coupling, which narrows the ground state's gap by 0.28 eV. Unless it is said below, a deep level stays put while those edges move, so its depth changes by that edge's shift.", "At a charge of +1, its nearest Hf (at first 2.70 Å away) moves about 0.65 Å outwards. At a charge of 0, with one unpaired electron and 88% of the atoms' spin on two Hf, its nearest Hf (at first 2.70 Å away) moves about 0.75 Å outwards. At a charge of −1, its nearest Hf (at first 2.70 Å away) moves about 0.8 Å outwards.", "Where a closed shell's last filled and first empty orbitals lay close in energy and were at least partly localised, our DFT code relaxed it in r²SCAN+rVV10 both without spin and as a triplet. For the charge of −1, where they lay 0.29 eV apart, the triplet lies 0.34 eV higher than the closed shell once the spread carriers have moved with the band edges (0.10 eV higher before). So the spin at −1 is unsure in r²SCAN+rVV10. No state with opposed spins and no net moment was sought.", "At a charge of 0 the defect can capture a hole from the valence-band top, which frees 1.89 eV. The atoms then move, by 7.5 amu^½ Å in mass-weighted distance, and give 0.59 eV to phonons, so the emission peaks at 1.30 eV. Of that relaxation, 0.09 eV is the correction for the cell's size, mostly for the ions' polarisation beyond it. The motion and its forces are only those within the cell. By the forces that set off that motion, the phonons' mean energy is 14 meV, and so the Huang–Rhys factor is 42. That makes the band 0.22 eV wide at half its height in the cold, and 0.42 eV at 300 K. The two states' parabolas cross 0.72 eV up, which is the classical barrier to capture without light. Any error in HSE06's gap passes into these energies. Stiff modes rule the phonons' mean energy, so the Huang–Rhys factor is a lower bound. The hole is taken from its band's edge, though by this method it first traps itself in this crystal, by 0.23 eV, which would lower the zero-phonon line by as much. In our tests in GaN, this method's emission peaks were 0.15 to 0.9 eV too low.", "I₂ is taken as no richer than at 1000 K and 1 bar, and all else is at 0 K. With the Fermi level less than 0.65 eV above the valence-band top its energy is below zero, so it would form until it had pushed the Fermi level back.", "HSE06 often makes so wide a gap too narrow, by a few tenths of an eV or, in the widest, by over 2 eV, so levels may lie further from one edge or both than is given, and one just inside the true gap may be missed. The edges' error also passes into the formation energies of charged states, and of those with a shallow or localised carrier.", "The remaining notes are on the crystal's structure and ground state.", "The ground state's band edges weren't searched for again with spin–orbit coupling, so its gap with that may be too wide."]}, "run_times": {"this_property": ["Our DFT code, r²SCAN single point (20 atoms, 12 k-points): 16 s on 4 vCPUs (AMD EPYC).", "Our DFT code, r²SCAN single point (20 atoms, 75 k-points): 20 s on 16 vCPUs (AMD EPYC).", "Our DFT code, r²SCAN single point with band energies, 2 runs (20 atoms): 16 s (30 k-points, bands at 4 k-points) and 37 s (12 k-points, bands at 42 k-points) on 16 vCPUs.", "Our DFT code, r²SCAN single point with band energies (20 atoms, 12 k-points, bands at 5 k-points): 25 s on 4 vCPUs (AMD EPYC).", "Our DFT code, HSE06 single point with band energies (20 atoms, 12 k-points, bands at 1 k-point): 6.4 min on 32 vCPUs (Intel Xeon).", "Our DFT code, r²SCAN DFPT Γ-point phonons, permittivity and Born charges with their ground state (20 atoms, 24 k-points, further k-points of its own for the field's response): 4.4 min on 16 vCPUs (Intel Xeon).", "pydefect, finite-size charge corrections, 9 runs: 2 to 4 s each on 4 vCPUs, summing to 30 s.", "Our DFT code, r²SCAN+rVV10 relaxation of a supercell's atoms, to compare its spins (59 atoms, 1 k-point, 3 steps): 3.7 min on 4 vCPUs (Intel Xeon).", "Our DFT code, r²SCAN+rVV10 relaxation of a supercell's atoms, to compare its spins (59 atoms, 1 k-point, spin-polarised, 3 steps): 4.2 min on 16 vCPUs (Intel Xeon).", "Its runs, timed or not, include those on the perfect crystal, and any on an element, but not those behind its hull of competing phases."]}}